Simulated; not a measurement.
{"series": "Binding of L, with a charge of −1, to give Bi(III) with 3 × L, at a net charge of 0", "what_changes": "the ligand L", "about": "These values are gathered from the members' own records, and the series may have further members that aren't given here. A pair of members is compared in the methods that have both. The methods disagree on it if two put it in opposite orders, each by more than any stated margin, and it's otherwise too close to tell if one is within that margin. Signs are counted likewise. A percentage is null where the mean size is within the margin. Agreement between methods doesn't show that they're right.", "quantities": [{"quantity": "log₁₀ K of binding, with 12 outer waters", "methods_and_checks": ["Single points in def2-TZVPD and SMD water, with any CCSD(T) in a local approximation (DLPNO) and near its basis limit, on B3LYP-D4's structures and vibrations of the lowest forms that a learned potential proposed, at 25 °C. Any CCSD(T) has ωB97M-V's outer waters. All methods share their arrangements, which scatter by about 6 kJ/mol a solute, so small differences between members may be chance. Against 553 binding constants that were measured, or follow from measured constants, ωB97M-V's values with 12 outer waters were 2.5 powers of ten off on average (50% of their mean size), with a mean error of +1.8. The other methods' average misses were: PBE0-D3(BJ) 3.3, r²SCAN-D4 2.9, CCSD(T) 2.5 (on 131). Between like-charged cases that differ only in the ion or the ligand, the 2741 changes were off by 67% of their measured mean size, and 92% of the 1754 of a power of ten or more had the right sign. Within one oxidation state, the 2708 changes were off by 67% of their measured mean size, and 92% of the 1736 of a power of ten or more had the right sign. The check of ωB97M-V, whose marks were 2 powers of ten, 50% and 85%, was missed."], "members": [{"member": "chloride, as Cl⁻", "note": "[BiCl₂(H₂O)₆]⁺ + Cl⁻ ⇌ [BiCl₃(H₂O)₃] + 3 H₂O.", "ωB97M-V": 0.3, "PBE0-D3(BJ)": 5.0, "r²SCAN-D4": 1.9, "CCSD(T)": 3.4}, {"member": "fluoride, as F⁻", "note": "[BiF₂(H₂O)₅]⁺ + F⁻ ⇌ [BiF₃(H₂O)₄] + H₂O.", "ωB97M-V": 3.0, "PBE0-D3(BJ)": 1.9, "r²SCAN-D4": 2.3}, {"member": "peroxide, as HO₂⁻", "note": "[Bi(HO₂)₂(H₂O)₄]⁺ + HO₂⁻ ⇌ [Bi(HO₂)₂(H₂O₂)(OH)(H₂O)] + 2 H₂O.", "ωB97M-V": 7.7, "PBE0-D3(BJ)": 7.2, "r²SCAN-D4": 5.9}], "agreement": {"margin": 0.5, "all methods": {"on_each_member's_sign": {"agree": 2, "disagree": 0, "too_close_to_tell": 1}, "on_each_pair's_order": {"agree": 2, "disagree": 1}}, "PBE0-D3(BJ) against ωB97M-V": {"on_each_member's_sign": {"agree": 2, "disagree": 0, "too_close_to_tell": 1}, "on_each_pair's_order": {"agree": 2, "disagree": 1}, "mean_difference": 1.03, "mean_absolute_difference_as_percent_of_the_mean_size": 57.3, "mean_absolute_difference_in_changes_between_members_as_percent_of_their_mean_size": 78.4}, "r²SCAN-D4 against ωB97M-V": {"on_each_member's_sign": {"agree": 2, "disagree": 0, "too_close_to_tell": 1}, "on_each_pair's_order": {"agree": 2, "disagree": 0, "too_close_to_tell": 1}, "mean_difference": -0.3, "mean_absolute_difference_as_percent_of_the_mean_size": 37.3, "mean_absolute_difference_in_changes_between_members_as_percent_of_their_mean_size": 45.9}}}, {"quantity": "log₁₀ K of binding, with no outer waters", "methods_and_checks": ["Single points in def2-TZVPD and SMD water, with any CCSD(T) in a local approximation (DLPNO) and near its basis limit, on B3LYP-D4's structures and vibrations of the lowest forms that a learned potential proposed, at 25 °C. Each species' form was chosen by ωB97M-V, allowing for outer waters, and so needn't be its lowest without them, or in another method. Against 553 binding constants that were measured, or follow from measured constants, ωB97M-V's values with no outer waters were 9.3 powers of ten off on average (185% of their mean size), with a mean error of +9.3. The other methods' average misses were: PBE0-D3(BJ) 10.0, r²SCAN-D4 10.1, LC-ωPBE-D3(BJ) 10.4, CCSD(T) 9.1 (on 188). Between like-charged cases that differ only in the ion or the ligand, the 2741 changes were off by 121% of their measured mean size, and 93% of the 1754 of a power of ten or more had the right sign. Within one oxidation state, the 2708 changes were off by 120% of their measured mean size, and 93% of the 1736 of a power of ten or more had the right sign. The check of ωB97M-V, whose marks were 2 powers of ten, 50% and 85%, was missed."], "members": [{"member": "chloride, as Cl⁻", "note": "[BiCl₂(H₂O)₆]⁺ + Cl⁻ ⇌ [BiCl₃(H₂O)₃] + 3 H₂O.", "ωB97M-V": 10.5, "PBE0-D3(BJ)": 12.8, "r²SCAN-D4": 10.7, "LC-ωPBE-D3(BJ)": 12.6, "CCSD(T)": 13.6}, {"member": "fluoride, as F⁻", "note": "[BiF₂(H₂O)₅]⁺ + F⁻ ⇌ [BiF₃(H₂O)₂] + 3 H₂O.", "ωB97M-V": 20.0, "PBE0-D3(BJ)": 20.1, "r²SCAN-D4": 20.3, "LC-ωPBE-D3(BJ)": 20.6, "CCSD(T)": 22.2}, {"member": "peroxide, as HO₂⁻", "note": "[Bi(HO₂)₂(H₂O)₄]⁺ + HO₂⁻ ⇌ [Bi(HO₂)₂(H₂O₂)(OH)] + 3 H₂O.", "ωB97M-V": 17.7, "PBE0-D3(BJ)": 18.7, "r²SCAN-D4": 17.6, "LC-ωPBE-D3(BJ)": 19.3, "CCSD(T)": 20.3}], "agreement": {"margin": 0.5, "all methods": {"on_each_member's_sign": {"agree": 3, "disagree": 0}, "on_each_pair's_order": {"agree": 3, "disagree": 0}}, "PBE0-D3(BJ) against ωB97M-V": {"on_each_member's_sign": {"agree": 3, "disagree": 0}, "on_each_pair's_order": {"agree": 3, "disagree": 0}, "mean_difference": 1.13, "mean_absolute_difference_as_percent_of_the_mean_size": 7.1, "mean_absolute_difference_in_changes_between_members_as_percent_of_their_mean_size": 23.2}, "r²SCAN-D4 against ωB97M-V": {"on_each_member's_sign": {"agree": 3, "disagree": 0}, "on_each_pair's_order": {"agree": 3, "disagree": 0}, "mean_difference": 0.133, "mean_absolute_difference_as_percent_of_the_mean_size": 1.2, "mean_absolute_difference_in_changes_between_members_as_percent_of_their_mean_size": 4.2}, "LC-ωPBE-D3(BJ) against ωB97M-V": {"on_each_member's_sign": {"agree": 3, "disagree": 0}, "on_each_pair's_order": {"agree": 3, "disagree": 0}, "mean_difference": 1.43, "mean_absolute_difference_as_percent_of_the_mean_size": 8.9, "mean_absolute_difference_in_changes_between_members_as_percent_of_their_mean_size": 15.8}, "CCSD(T) against ωB97M-V": {"on_each_member's_sign": {"agree": 3, "disagree": 0}, "on_each_pair's_order": {"agree": 3, "disagree": 0}, "mean_difference": 2.63, "mean_absolute_difference_as_percent_of_the_mean_size": 16.4, "mean_absolute_difference_in_changes_between_members_as_percent_of_their_mean_size": 9.5}}}, {"quantity": "the product's shortest bond from the centre to that ligand, in Å", "methods_and_checks": ["B3LYP-D4 in C-PCM water, with no outer waters. Each species' form was chosen by ωB97M-V, allowing for outer waters, and so needn't be its lowest without them, or in another method."], "members": [{"member": "chloride, as Cl⁻", "note": "In [BiCl₃(H₂O)₃].", "B3LYP-D4": 2.605}, {"member": "fluoride, as F⁻", "note": "In [BiF₃(H₂O)₂].", "B3LYP-D4": 2.105}, {"member": "peroxide, as HO₂⁻", "note": "In [Bi(HO₂)₂(H₂O₂)(OH)].", "B3LYP-D4": 2.19}]}]}